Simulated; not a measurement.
{"formula": "MgZnSe2", "space_group": "P3m1", "property": "large polarons", "method": {"name": "r²SCAN+rVV10, by Fröhlich's model and Feynman's solution of it, from the band masses, the Born charges and the vibrations at Γ, with the response to a field in r²SCAN", "program": "dft", "known_error": "In our tests on six simple semiconductors and halides, the electrons' coupling lay within 20% of the value that follows from measurements in five (listed by Devreese, arXiv:cond-mat/0004497) and was half of it in CuCl (whose measured phonon we took from memory), and holes, edges of d or f bands and compounds of Pb, Bi or Po weren't tested."}, "notes": ["Spin–orbit coupling is left out. Where an edge is made of the levels of Se, other than s levels, it can change that carrier's mass severalfold, and the other values change with the mass.", "Masses are in electron masses, at the polar phonons' energy from each band edge, and α is the Fröhlich coupling. The model leaves out short-range forces, which can trap a carrier whatever its α.", "The remaining notes are on the crystal's structure and ground state.", "The gap in r²SCAN+rVV10 is typically 20 to 30% too narrow, by our tests."], "caution": "The crystal's structure or ground state is in some doubt; see the notes after the results.", "values": {"electron_frohlich_coupling": 0.532, "electron_polaron_binding_meV": 19, "electron_polaron_mass_m_e": 0.18, "hole_frohlich_coupling": 1.28, "hole_polaron_binding_meV": 46, "hole_polaron_mass_m_e": 1.5, "mean_longitudinal_polar_phonon_meV": 35}, "structure": {"cell": {"a": 4.086, "c": 6.706}, "sites": [["Mg", "1a", 0, 0, 0], ["Zn", "1b", "1/3", "2/3", 0.4989], ["Se", "1a", 0, 0, 0.6157], ["Se", "1b", "1/3", "2/3", 0.1341]], "relaxed_in": "r²SCAN+rVV10", "starting_structure": "a calculated one from the Open Quantum Materials Database"}, "ground_state": {"method": "r²SCAN+rVV10", "program": "dft", "energy_above_hull_meV_per_atom": 33, "magnetic_order": "none"}, "notes_on_the_results": {"notes": ["ε∞ is 5.24 and ε₀ is 8.06, and 1/ε∞ − 1/ε₀, as a mean over directions, is 0.0668. The longitudinal polar modes that screen most lie between 26 and 42 meV.", "Electrons, at Γ: the conductivity mass is 0.16, and α uses ⟨√m⟩² = 0.16. Summed over the polar modes, α is 0.53, and with a mean phonon of 35 meV the length √(ħ/2mω) is 26.0 Å. The polaron is bound by 18.7 meV, and its mass is 0.18.", "Holes, at Γ: the conductivity mass is 1.1, and α uses ⟨√m⟩² = 0.92, over 2 bands. Summed over the polar modes, α is 1.28, and with a mean phonon of 35 meV the length √(ħ/2mω) is 10.8 Å. The polaron is bound by 45.5 meV, and its mass is 1.5. With the band's anisotropy, the coupling is taken to add to the polaron's mass as α = 1.55 would in a round band. By direction and band, the masses run from about 0.16 to 2.7 or more, so one mass stands for them only roughly.", "The remaining notes are on the crystal's structure and ground state.", "Another structure of this formula, one from Alexandria in space group Pna2_1, lies 9 meV per atom below the crystal."]}, "run_times": {"this_property": ["r²SCAN+rVV10 finite-difference Γ-point phonons with their ground state (4 atoms, 196 k-points): 18 s on 16 vCPUs (AMD EPYC).", "r²SCAN DFPT permittivity and Born charges with their ground state (4 atoms, 196 k-points, further k-points of its own for the field's response): 31 s on 4 vCPUs (AMD EPYC).", "r²SCAN+rVV10 single point with band energies (4 atoms, 144 k-points, bands at 56 k-points): 8 s on 4 vCPUs (AMD EPYC).", "Together these used 7.4 vCPU-minutes."]}}